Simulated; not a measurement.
{"formula": "SnTe", "space_group": "Pnma", "property": "point defect", "of": {"defect": "Te on Sn's site"}, "method": {"name": "HSE06 supercell at one k-point, with the atoms held where r²SCAN+rVV10 left them after a search in PBEsol, and corrected for its size", "program": "VASP 6.6.1, with our DFT code for the band gap and the permittivities, and pydefect 0.10.1 for the correction", "known_error": "This sort of defect wasn't checked systematically, but donors' levels deeper than 0.1 eV were 0.3 eV from measured ones on average, and anion vacancies' 0.5 eV."}, "notes": ["Charges from +2 to −2 were calculated, in a supercell of 48 atoms whose images lie 9.5 Å apart. There, at one mean-value k-point, away from Γ, VASP relaxed 22 defect structures with PBEsol, and then, with r²SCAN+rVV10, the best at each charge that the defect held. A relaxation stops, often at its first step in the second functional, once it is predicted to gain under 4 meV more in the first or 8 meV in the second, and that gain is counted. One that runs out of steps may have up to 50 meV left. The size correction (after Kumagai and Oba) uses a static permittivity of 26 to 54 by axis.", "Only the nearest neighbours are listed, so longer bonds may be left out."], "caution": "Some of these results are doubtful; see the notes after them.", "structure": {"cell": {"a": 12.256, "b": 4.429, "c": 4.748}, "sites": [["Sn", "4c", 0.12, 0.25, 0.0922], ["Te", "4c", 0.358, 0.25, 0.0112]], "relaxed_in": "r²SCAN+rVV10", "starting_structure": "a calculated one from the Open Quantum Materials Database"}, "values": {"host_band_gap_eV": 0.47, "stable_charges": null, "transition_levels": [{"charges": "+1/0", "above_valence_band_eV": null, "below_conduction_band_eV": null}, {"charges": "0/-2", "above_valence_band_eV": 0.44, "below_conduction_band_eV": 0.03}]}, "ground_state": {"method": "r²SCAN+rVV10", "program": "our DFT code", "energy_above_hull_meV_per_atom": 13, "magnetic_order": "none"}, "notes_on_the_results": {"notes": ["VASP then ran HSE06 on five of the defect's structures and on the perfect cell, with the atoms held. Those are the states that were stable in r²SCAN or might become so, and the hybrid hasn't tested any other charge. The valence-band top is the perfect cell's highest level, moved by r²SCAN's step from its k-point to the true top, and the gap of 0.5 eV is HSE06's by our DFT code. These values leave out spin–orbit coupling, which narrows the ground state's gap by 0.08 eV.", "A carrier is widely spread in the hybrid. In so small a cell its exchange with itself and the size correction then make its level too deep, so that isn't settled.", "As the Fermi level rises through the gap, the defect's charge seems to go from +1 to 0, then −2. (+1/0) isn't settled, and came out 0.03 eV above the valence-band top and 0.43 eV below the conduction-band bottom. (0/−2) lies 0.44 eV above the valence-band top and 0.03 eV below the conduction-band bottom. It takes more than one electron at once, but there the charge −1 lies 0.06 eV higher, so near that a negative U isn't shown.", "Counting from the valence-band top, the study from r²SCAN+rVV10's energies, in the same gap, has (0/−2) at 0.41 eV.", "At a charge of +1, with one unpaired electron and 53% of the atoms' spin on two Te, it has 5 Te at 2.78 to 3.68 Å, where Sn had 5 Te at 2.94 to 3.55 Å, and lies 0.5 Å off the site. At a charge of 0, it has 4 Te at 2.78 to 3.70 Å, where Sn had 5 Te at 2.94 to 3.55 Å (of which 1 Te is now 3.44 Å away), and lies 0.5 Å off the site. At a charge of −2, it has 2 Te at 2.82 to 3.09 Å and 2 Sn at 3.01 Å, where Sn had 5 Te at 2.94 to 3.55 Å (of which 3 Te are now 3.51 to 4.40 Å away), and lies 1.6 Å off the site.", "At a charge of +1 a carrier has a wide orbital, which in so small a cell gains up to 0.08 eV too much by exchange with itself, so it may be bound that much less.", "That near the conduction-band bottom, and at so high a charge, (0/−2) may not lie in the gap at all, given the error of the correction for the cell's size. Not every starting structure settled in the search for a distortion that traps an electron at a charge of +2, so a lower state at a charge of +1 may have been missed.", "The remaining notes are on the crystal's structure and ground state.", "The crystal lies 13 meV per atom above another structure of this formula, a measured one (COD 4031692) in space group Fm-3m.", "In r²SCAN+rVV10, a gap as narrow as this crystal's is often half the real one, or less."]}, "run_times": {"this_property": ["Our DFT code, r²SCAN single point, 2 runs (8 atoms): 8 s (40 k-points) and 15 s (168 k-points) on 4 vCPUs (AMD EPYC).", "Our DFT code, r²SCAN single point with band energies (8 atoms, 100 k-points, bands at 121 k-points): 8 s on 16 vCPUs (AMD EPYC).", "Our DFT code, r²SCAN single point with band energies, 4 runs (8 atoms): from 10 s (72 k-points, bands at 4 k-points) to 14 s (100 k-points, bands at 10 k-points) on 4 vCPUs, summing to 48 s.", "Our DFT code, HSE06 single point with band energies (8 atoms, 72 k-points, bands at 8 k-points): 3.0 min on 16 vCPUs (AMD EPYC).", "Our DFT code, r²SCAN DFPT Γ-point phonons, permittivity and Born charges with their ground state (8 atoms, 168 k-points, further k-points of its own for the field's response): 1.7 min on 16 vCPUs (AMD EPYC).", "pydefect, finite-size charge corrections, 26 runs: 2 to 4 s each on 4 vCPUs, summing to 67 s.", "Its runs, timed or not, include those on the perfect crystal, and the semilocal search for the defect's structures."]}}